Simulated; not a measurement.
{"formula": "La2PtCu3Al4", "space_group": "P-4m2", "property": "relaxed structure and formation energy", "method": {"name": "r²SCAN", "program": "dft", "known_error": "On alloys and other crystals with few anions or none in our tests, it missed measured formation enthalpies by 0.05 eV per atom and volumes by 1.5% on average. Its competing phases and elements may have used any of our builds. Put on one zero, their energies agreed within 0.13 meV per atom in nine of ten, but about one magnetic run in fifty ended in another state."}, "notes": ["A learned potential took the relaxation's first steps, and DFT finished it. No distortion of lower symmetry was looked for, except any that an order of spins or orbitals brings, so the crystal may be unstable against one.", "The values with spin–orbit coupling rest on a further run, with no atom moved. All the others leave it out.", "The hull is built from a list of measured and predicted phases of these elements, in the same method. Most of those were relaxed by a learned potential and then loosely by DFT, which in a few left the potential's cell as it was.", "In our tests the cohesive energies of 22 transition metals missed by 0.4 eV per atom on average, and a compound carries its elements' errors in proportion.", "The states at the Fermi level are averaged over about 0.1 eV.", "A label such as Cu1 counts that element's sites, in the structure's order.", "The formation energy is relative to double hcp La, fcc Pt, fcc Cu and fcc Al.", "Our list of phases has no other structure of this formula, so none was compared."], "values": {"formation_energy_eV_per_atom": -0.596, "energy_above_hull_meV_per_atom": 57, "cohesive_energy_eV_per_atom": 4.56, "band_gap_eV": 0.0, "states_at_fermi_level_per_eV_per_atom": 0.66, "unenhanced_sommerfeld_coefficient_mJ_per_K2_per_mol_of_atoms": 1.56, "density_g_per_cm3": 6.78, "volume_Å3_per_atom": 18.89, "magnetic_order": "none", "formation_energy_with_spin_orbit_eV_per_atom": -0.595, "band_gap_with_spin_orbit_eV": 0.0, "states_at_fermi_level_with_spin_orbit_per_eV_per_atom": 0.65, "dimensions_of_bonding": 3, "is_polar": false, "nearest_neighbours_Å": {"Cu–Al": 2.5, "Pt–Al": 2.5, "La–Cu": 3.28}, "neighbours": {"La": "6 Cu (4 at 3.28 and 2 at 3.34 Å), 8 Al (4 at 3.29 and 4 at 3.35 Å) and 2 Pt at 3.34 Å", "Pt": "4 Al at 2.50 Å, 4 Cu at 3.03 Å and 4 La at 3.34 Å [distorted cuboctahedron]", "Cu1": "4 Al at 2.50 Å, 4 Pt at 3.03 Å and 4 La at 3.34 Å [distorted cuboctahedron]", "Cu2": "5 Al at 2.52 Å and 4 La at 3.28 Å", "Al1 and Al2": "4 Cu at 2.52 Å, 4 Al at 3.03 Å and 4 La at 3.35 Å [distorted cuboctahedron]", "Al3": "2 Pt at 2.50 Å, 3 Cu (2 at 2.50 and 1 at 2.52 Å) and 4 La at 3.29 Å"}, "lowest_mixture_of_other_formulas": [{"formula": "La2Cu5Al5", "space_group": "Pmmm", "share_of_atoms": 0.72, "formation_energy_eV_per_atom": -0.451, "structure_is_from": "Alexandria"}, {"formula": "La3Pt4Al4", "space_group": "Immm", "share_of_atoms": 0.22, "formation_energy_eV_per_atom": -1.185, "structure_is_from": "Alexandria"}, {"formula": "LaPtAl", "space_group": "Pnma", "share_of_atoms": 0.06, "formation_energy_eV_per_atom": -1.125, "structure_is_from": "the Materials Project"}], "energy_above_that_mixture_meV_per_atom": 57}, "structure": {"cell": {"a": 4.285, "c": 10.285}, "sites": [["La", "2g", 0, 0.5, 0.2497], ["Pt", "1a", 0, 0, 0], ["Cu", "1b", 0.5, 0.5, 0], ["Cu", "2g", 0, 0.5, 0.6293], ["Al", "1c", 0.5, 0.5, 0.5], ["Al", "1d", 0, 0, 0.5], ["Al", "2g", 0, 0.5, 0.8746]], "relaxed_in": "r²SCAN", "before_relaxation": {"source": "a calculated one from the Alexandria database", "space_group": "P-4m2", "cell": {"a": 4.308, "c": 10.303}, "sites": [["La", "2g", 0, 0.5, 0.2478], ["Pt", "1a", 0, 0, 0], ["Cu", "1b", 0.5, 0.5, 0], ["Cu", "2g", 0, 0.5, 0.6298], ["Al", "1c", 0.5, 0.5, 0.5], ["Al", "1d", 0, 0, 0.5], ["Al", "2g", 0, 0.5, 0.8733]]}}, "notes_on_the_results": {"notes": ["No lower state came from starting with parallel or opposed spins."]}, "run_times": {"relaxation_and_ground_state": ["The learned potential PET-MAD, first guess at the structure, which DFT may not use (10 atoms): 12 s on 4 vCPUs (AMD EPYC).", "r²SCAN single point, 8 runs (10 atoms): from 11 s (192 k-points, light settings) to 32 s (192 k-points, spin-polarised, light settings) on 4 vCPUs (AMD EPYC), summing to 3.1 min.", "r²SCAN single point, 4 runs (20 atoms, spin-polarised, light settings): from 17 s to 31 s (both of those: 96 k-points) on 16 vCPUs (AMD EPYC), summing to 85 s.", "r²SCAN relaxation (10 atoms, 196 k-points, 5 steps): 23 s on 4 vCPUs (AMD EPYC).", "r²SCAN relaxation (10 atoms, 486 k-points, 5 steps): 18 s on 16 vCPUs (AMD EPYC).", "r²SCAN single point with band energies (10 atoms, 256 k-points, bands at 126 k-points): 11 s on 16 vCPUs (AMD EPYC).", "r²SCAN single point with density of states (10 atoms, 147 k-points, 1,176-point k-mesh for the density of states): 23 s on 4 vCPUs (AMD EPYC).", "r²SCAN+SOC single point with density of states (10 atoms, 147 k-points, 1,176-point k-mesh for the density of states): 33 s on 16 vCPUs (AMD EPYC).", "Together these used 55 vCPU-minutes."]}}